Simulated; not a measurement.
{"formula": "BaAg2SnS4", "space_group": "I222", "property": "elastic stiffness", "method": {"name": "r²SCAN, from the stresses under strains of about 1% with the atoms relaxed, at 0 K", "program": "dft", "known_error": "In our tests of r²SCAN on semiconductors and insulators without moments, the bulk modulus was typically 6% from the measured one (167 crystals), and the shear modulus 4%, mostly too high (57)."}, "notes": ["The constants are the independent ones, in Voigt's notation, with x along a and y in the plane of a and b.", "The first three moduli are a polycrystal's, as Hill's means of Reuss's and Voigt's bounds, and they give the sound speeds and the Debye temperature. The hydrostatic bulk modulus is a single crystal's, in the limit of zero pressure. The minimum conductivity is Cahill's estimate of what vibrations alone would carry in the same solid fully disordered, at high temperature, and isn't the crystal's.", "An elastically stable crystal can still have unstable vibrations.", "The values leave out spin–orbit coupling.", "The remaining notes are on the crystal's structure and ground state.", "r²SCAN puts Cu's and Ag's filled d levels too high, so such a compound's gap is typically 0.6 to 1.1 eV too narrow, and can close."], "structure": {"cell": {"a": 6.862, "b": 7.232, "c": 8.188}, "sites": [["Ag", "4i", 0, 0, 0.3134], ["Ba", "2b", 0.5, 0, 0], ["Sn", "2d", 0, 0.5, 0], ["S", "8k", 0.2031, 0.3088, 0.1701]], "relaxed_in": "r²SCAN", "starting_structure": "a measured one from the Crystallography Open Database"}, "values": {"bulk_modulus_GPa": 38.1, "shear_modulus_GPa": 16.3, "young_modulus_GPa": 42.8, "poisson_ratio": 0.31, "elastically_stable": true, "elastic_constants_GPa": {"C11": 93.5, "C12": 36.4, "C13": 28.5, "C22": 46.6, "C23": 23.0, "C33": 50.4, "C44": 14.6, "C55": 16.7, "C66": 18.8}, "density_g_per_cm3": 4.9, "hydrostatic_bulk_modulus_GPa": 35.5, "bulk_modulus_bounds_GPa": [35.5, 40.7], "shear_modulus_bounds_GPa": [15.8, 16.9], "universal_anisotropy_index": 0.49, "bulk_over_shear_modulus": 2.34, "young_moduli_along_x_y_z_GPa": [62.2, 29.0, 37.3], "linear_compressibilities_along_x_y_z_per_TPa": [1.32, 14.2, 12.6], "longitudinal_sound_speed_km_per_s": 3.49, "transverse_sound_speed_km_per_s": 1.82, "mean_sound_speed_km_per_s": 2.04, "debye_temperature_K": 207, "minimum_lattice_thermal_conductivity_W_per_m_K": 0.46}, "measured": ["Measured: density 5.003 g/cm³ (orthorhombic, single crystal, X-ray density).", "Measured: density 4.994 g/cm³ (orthorhombic, directly measured density).", "Measured: density 4.99 g/cm³ (orthorhombic, single crystal, X-ray density)."], "ground_state": {"method": "r²SCAN", "program": "dft", "energy_above_hull_meV_per_atom": 0, "magnetic_order": "none"}, "run_times": {"this_property": ["r²SCAN relaxation in a fixed cell for the elastic constants, 7 runs (8 atoms, 288 k-points): from 13 s (3 steps) to 33 s (5 steps) on 16 vCPUs (AMD EPYC), summing to 2.8 min."]}}